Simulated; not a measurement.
{"formula": "MgTa2N4", "space_group": "Cmcm", "property": "surface energy and band edges", "of": {"face": "(0 0 1)", "termination": "half a plane of MgN, with N at 1.42 Å beneath it as cut"}, "method": {"name": "r²SCAN on a slab, with HSE06 for the band edges that are marked so", "program": "dft", "known_error": "In our tests on ten faces, ionisation energies were on average 0.4 eV off in HSE06 and 0.8 in r²SCAN, and up to 1.1 and 1.7 too low (MgO), and seven faces' affinities 0.3 and 0.4 eV off on average, and up to 0.9 and 1.2; the surface energy is untested."}, "notes": ["The band edges are the crystal's own, and leave out the face's states in the gap.", "The cut leaves half of one plane on each side, and a face that ends in a whole plane can have very different values.", "The slab is bare and stoichiometric. A learned potential (PET-OMat) chose its cut and starting positions, from which r²SCAN relaxed it, with its middle held. A reconstruction may have been missed.", "The values leave out spin–orbit coupling."], "structure": {"cell": {"a": 3.017, "b": 9.892, "c": 10.418}, "sites": [["Mg", "4c", 0, 0.1127, 0.25], ["Ta", "8f", 0, 0.3682, 0.0811], ["N", "4a", 0, 0, 0], ["N", "4c", 0, 0.4583, 0.25], ["N", "8f", 0, 0.2631, 0.6142]], "relaxed_in": "r²SCAN", "starting_structure": "a calculated one from the Alexandria database", "slab": {"atoms": 84, "thickness_A": 31.3, "surface_cell": {"a": 3.02, "b": 9.89, "gamma": 90.0}}}, "values": {"surface_energy_J_per_m2": 1.47, "ionisation_energy_eV": 5.93, "electron_affinity_eV": 5.15, "ionisation_energy_hse06_eV": 6.4, "electron_affinity_hse06_eV": 5.11, "gap_at_face_eV": 0.26, "filled_surface_states_above_valence_top_eV": 0.52, "tensile_surface_stress_averaged_over_directions_N_per_m": -1.9, "outer_atoms_move_out_from_slab_middle_A": {"N": -0.04, "Mg": -0.34}}, "ground_state": {"method": "r²SCAN", "program": "dft", "energy_above_hull_meV_per_atom": 89, "magnetic_order": "none"}, "notes_on_the_results": {"notes": ["The cut breaks 13.4 Mg–N (2.41 Å) and 6.7 Ta–N (1.97 Å) bonds per nm², besides 6.7 Mg–N (2.83 Å) contacts, for the two new faces together.", "The remaining notes are on the crystal's structure and ground state.", "At its size, the gap in r²SCAN is typically 20 to 40% too narrow, by our tests, and can be under half the real one."]}, "run_times": {"this_property": ["The learned potential PET-OMat, first guess at the structure, which DFT may not use (14 atoms): 8 s on 4 vCPUs (AMD EPYC).", "The learned potential PET-OMat, screening and relaxations of candidate slabs, 3 runs (at most 128 atoms): from 78 s (1 face) to 11 min (13 faces) on 16 vCPUs (AMD EPYC), summing to 15 min.", "r²SCAN relaxation in a fixed cell (70 atoms, 12 k-points, cell with vacuum, 8 steps): 4 s on one H100 GPU.", "r²SCAN relaxation in a fixed cell (56 atoms, 24 k-points, cell with vacuum, 7 steps): 3.0 min on 16 vCPUs (Intel Xeon).", "r²SCAN single point (70 atoms, 15 k-points, cell with vacuum): 3 s on one H100 GPU.", "r²SCAN single point, 2 runs (14 atoms): 30 s (240 k-points) and 52 s (1,386 k-points) on 4 vCPUs (Intel Xeon).", "r²SCAN single point, 2 runs: 13 s (28 atoms, 120 k-points) and 31 s (56 atoms, 30 k-points, cell with vacuum) on 16 vCPUs.", "r²SCAN relaxation in a fixed cell, 4 runs (cell with vacuum): from 75 s (98 atoms, 9 k-points, 7 steps) to 2.3 min (154 atoms, 9 k-points, 8 steps) on 16 vCPUs (AMD EPYC), summing to 6.6 min.", "r²SCAN single point, 10 runs: from 9 s (14 atoms, 207 k-points) to 2.4 min (42 atoms, 198 k-points, cell with vacuum) on 16 vCPUs (AMD EPYC), summing to 8.1 min.", "r²SCAN single point (14 atoms, 240 k-points): 22 s on 4 vCPUs (AMD EPYC).", "r²SCAN single point with band energies, 3 runs (cell with vacuum): from 80 s (112 atoms, 15 k-points, bands at 14 k-points) to 2.3 min (154 atoms, 9 k-points, bands at 12 k-points) on 16 vCPUs (AMD EPYC), summing to 5.3 min.", "r²SCAN single point with band energies, 2 runs (14 atoms, bands at 1 k-point): 10 s (96 k-points) and 13 s (180 k-points) on 4 vCPUs (AMD EPYC).", "HSE06 single point with band energies (14 atoms, 96 k-points, bands at 2 k-points): 29 s on 16 vCPUs (AMD EPYC).", "HSE06 single point, 3 runs (cell with vacuum): from 2.7 min (70 atoms, 6 k-points) to 4.6 min (98 atoms, 4 k-points) on 16 vCPUs (AMD EPYC), summing to 10 min.", "Together these used 13 vCPU-hours and 8 s of an H100.", "These runs were for 4 cuts of its faces together."]}}